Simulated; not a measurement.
{"formula": "VPd2Pt9", "space_group": "P4/mmm", "property": "plasma frequency and Fermi velocity", "method": {"name": "r²SCAN", "program": "The DFT code and BoltzTraP2 26.3.1", "known_error": "In our tests on 28 metals, its plasma frequencies missed the measured ones by 13% in the median and were mostly too high, most of all in the magnets Fe and FeSn, at 1.7 and 2.6 times the measured."}, "notes": ["BoltzTraP2 interpolated the bands from 5040 irreducible k-points. The sums over the Fermi surface are at 300 K, without spin–orbit coupling. The plasma frequency is Drude's, unscreened. All electrons are taken to have one mean free path λ, which isn't calculated. Correlations that make electrons heavier are left out.", "These are the figures of the magnetic order that is given, and can change much with that order.", "The remaining notes are on the crystal's structure and ground state.", "r²SCAN can give a metal moments that are too large, or that the real one lacks, and can choose the wrong order."], "values": {"plasma_frequency_eV": 4.61, "rms_fermi_velocity_1e5_m_per_s": 3.06, "resistivity_times_mean_free_path_1e-16_ohm_m2": 7.9, "lowest_plasma_frequency_eV": 3.67, "highest_plasma_frequency_eV": 5.02, "resistivity_times_mean_free_path_along_best_axis_1e-16_ohm_m2": 6.89, "resistivity_times_mean_free_path_along_worst_axis_1e-16_ohm_m2": 11.1, "spin_polarisation_of_current_percent": 3}, "structure": {"cell": {"a": 3.906, "c": 11.807}, "sites": [["V", "1a", 0, 0, 0], ["Pd", "2g", 0, 0, 0.3322], ["Pt", "1c", 0.5, 0.5, 0], ["Pt", "2e", 0, 0.5, 0.5], ["Pt", "2h", 0.5, 0.5, 0.3296], ["Pt", "4i", 0, 0.5, 0.16]], "relaxed_in": "r²SCAN", "starting_structure": "a calculated one from the Alexandria database"}, "ground_state": {"method": "r²SCAN", "program": "dft", "energy_above_hull_meV_per_atom": 9, "magnetic_order": "ferromagnetic"}, "notes_on_the_results": {"notes": ["The plasma frequency is 5.02 eV in the ab plane and 3.67 along c, with a root mean square of 4.61.", "The resistivity times λ is 6.89 × 10⁻¹⁶ Ω m² in the ab plane and 11.1 along c, with a harmonic mean of 7.90.", "The mean plasma frequency is 3.30 eV for the majority spin and 3.22 eV for the minority spin, which add in squares. In these sums the two spins have 0.80 and 0.51 states per eV and atom, with root-mean-square velocities of 2.79 and 3.43 × 10⁵ m/s. With one relaxation time, the current's spin polarisation is 3%, in favour of the majority spin."]}, "run_times": {"this_property": ["r²SCAN single point with band energies, 28 runs (12 atoms, 800 k-points, spin-polarised): from 25 s (bands at 126 k-points) to 1.7 min (bands at 320 k-points) on 16 vCPUs, summing to 24 min.", "BoltzTraP2, band interpolation and Boltzmann transport, 5 runs (12 atoms, 28 bands): from 7 s (56 irreducible k-points) to 32 s (1,836 irreducible k-points) on 4 vCPUs (AMD EPYC), summing to 69 s.", "BoltzTraP2, band interpolation and Boltzmann transport (12 atoms, 28 bands, 5,040 irreducible k-points): 3.5 min on 32 vCPUs (AMD EPYC).", "Together these used 8.3 vCPU-hours."]}}